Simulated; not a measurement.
{"formula": "Zr9Mo4S", "space_group": "P6_3/mmc", "property": "orbital make-up of the electronic states", "method": {"name": "r²SCAN, with Löwdin's projections of the states", "program": "our DFT code", "known_error": "In our tests on 61 crystals, our DFT code and VASP agreed within 0.05 eV on a centre and 1 point on a share nine times in ten, but another choice of orbitals often changes a share by 10 to 60% of itself, and typically moves a centre by 0.1 eV, or by 0.3 for an early metal's d and 0.7 for a metal's p."}, "notes": ["Our DFT code projects the states on free atoms' orbitals, made orthogonal by Löwdin's method, and our own script averages over energy, so counts and shares are approximate.", "A shell's centre is the mean energy of the middle 80% of its filled states, over all its element's atoms, and its marks are the means around their 10% and 90% points. Its count includes its share of the bonds, so a formally empty shell has one too.", "Energies are from the Fermi level, and states are counted down to −17 eV. A shell may have gaps between its marks, so its centre is a mean and needn't be a level. Weight in a distant band can pull a mark far out, and the centre too.", "Densities of states are of both spins, and are converged to about 5%, except beside narrow peaks and in dips. Those at the Fermi level are averaged over about 0.1 eV, so beside a steep edge they take in its tail.", "The rest of the states lies in shells that aren't named, such as most elements' outer s, or in no orbital, as between the atoms. Most metals' empty p shells aren't projected on, so their neighbours' counts and shares take in part of that weight."], "values": {"filled_shells": {"Zr 4d": {"electrons_per_atom": 3.0, "centre_eV": -1.67, "lower_mark_eV": -3.8, "upper_mark_eV": -0.4}, "Mo 4d": {"electrons_per_atom": 5.3, "centre_eV": -2.16, "lower_mark_eV": -3.6, "upper_mark_eV": -0.7}, "S 3p": {"electrons_per_atom": 4.5, "centre_eV": -6.02, "lower_mark_eV": -6.3, "upper_mark_eV": -3.5}}, "states_at_the_fermi_level_per_eV_per_atom": 0.85, "mean_states_per_eV_per_atom_in_ranges_from_the_fermi_level": {"−1.5 to 0 eV": 1.04, "−0.3 to 0 eV": 0.73, "0 to 0.3 eV": 1.04, "0 to 1.5 eV": 1.08}, "shares_at_the_fermi_level_percent": {"Zr 4d": 67, "Mo 4d": 20, "the rest": 12}, "states_at_the_fermi_level_per_eV_per_atom_of_its_element": {"Zr 4d": 0.88, "Mo 4d": 0.6, "S 3p": 0.043}}, "structure": {"cell": {"a": 8.747, "c": 8.616}, "sites": [["Zr", "6h", 0.5403, 0.0806, 0.25], ["Zr", "12k", 0.1972, 0.3944, 0.0485], ["Mo", "2a", 0, 0, 0], ["Mo", "6h", 0.8918, 0.7836, 0.25], ["S", "2c", "1/3", "2/3", 0.25]], "relaxed_in": "r²SCAN", "starting_structure": "a calculated one from the Materials Project"}, "ground_state": {"method": "r²SCAN", "program": "our DFT code", "energy_above_hull_meV_per_atom": 26, "magnetic_order": "none"}, "notes_on_the_results": {"notes": ["Within 1.5 eV of the Fermi level the density of states, per eV and atom and averaged over about 0.1 eV, is highest (1.67) at −1.45 eV. It stays above half of that from −2.18 to −0.33 eV, which reaches beyond those 1.5 eV. Within 1.5 eV of the Fermi level it is lowest (0.70) at −0.15 eV."]}, "run_times": {"this_property": ["Our DFT code, r²SCAN single point with density of states (28 atoms, 100 k-points, 648-point k-mesh for the density of states): 44 s on 16 vCPUs (AMD EPYC)."]}}